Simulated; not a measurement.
{"formula": "LiBaSb", "space_group": "P6_3/mmc", "property": "band gap", "method": {"name": "HSE06, without phonons or spin–orbit coupling, but for the values that name the coupling", "program": "dft", "known_error": "In our tests on 150 semiconductors to which it gave 1 to 4 eV, HSE06 missed the measured gap by 0.3 eV on average, and was up to about 1 eV too narrow in ionic ones."}, "notes": ["The change that spin–orbit coupling makes to the gap is from HSE06 made self-consistent with it.", "In our tests on 16 gaps under 4 eV, HSE06 with the coupling was 0.2 eV narrower than measured on average, and it can be 1 eV narrower in an ionic crystal."], "structure": {"cell": {"a": 4.905, "c": 9.107}, "sites": [["Li", "2c", "1/3", "2/3", 0.25], ["Ba", "2a", 0, 0, 0], ["Sb", "2d", "1/3", "2/3", 0.75]], "relaxed_in": "r²SCAN+rVV10", "starting_structure": "a measured one from the Crystallography Open Database"}, "values": {"band_gap_eV": 1.26, "gap_type": "indirect", "valence_top_at": "Γ", "conduction_bottom_at": "M", "least_direct_gap_eV": 1.45, "least_direct_gap_at": "Γ", "band_gap_with_spin_orbit_eV": 1.04, "least_direct_gap_with_spin_orbit_eV": 1.24}, "ground_state": {"method": "r²SCAN+rVV10", "program": "dft", "energy_above_hull_meV_per_atom": 0, "band_gap_eV": 1.04, "band_gap_with_spin_orbit_eV": 0.85, "magnetic_order": "none"}, "run_times": {"this_property": ["HSE06 single point with band energies (6 atoms, 108 k-points, bands at 1 k-point): 15 s on 16 vCPUs (AMD EPYC).", "HSE06 single point (6 atoms, 32 k-points): 7 s on 16 vCPUs (AMD EPYC).", "HSE06+SOC single point (6 atoms, 32 k-points): 25 s on 16 vCPUs (AMD EPYC).", "Together these used 13 vCPU-minutes."]}}